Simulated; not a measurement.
{"formula": "ZrFe5B2", "space_group": "Immm", "property": "band gap", "method": {"name": "HSE06, without phonons or spin–orbit coupling", "program": "dft", "known_error": "In our tests HSE06 closed several narrow gaps, of up to 0.3 eV, and an optical one of 0.75 eV. A zero can also be false where the real crystal has a lower symmetry."}, "notes": ["The remaining notes are on the crystal's structure and ground state.", "r²SCAN puts the magnetic metals Cr, Fe and Co too low in energy beside many of their compounds, so one that has been made can seem unstable, most of all where that element is among its competing phases.", "r²SCAN can give a metal moments that are too large, or that the real one lacks, and can choose the wrong order."], "structure": {"cell": {"a": 3.209, "b": 6.583, "c": 8.473}, "sites": [["Zr", "2a", 0, 0, 0], ["Fe", "2d", 0.5, 0, 0.5], ["Fe", "8l", 0, 0.1862, 0.3404], ["B", "4j", 0.5, 0, 0.2402]], "relaxed_in": "r²SCAN", "starting_structure": "a guess, made by putting other elements into a known structure and scaling its cell"}, "values": {"band_gap_eV": 0.0}, "ground_state": {"method": "r²SCAN", "program": "dft", "energy_above_hull_meV_per_atom": 108, "band_gap_eV": 0.0, "magnetic_order": "ferromagnetic"}, "notes_on_the_results": {"notes": ["Neither spin has a gap at the Fermi level in HSE06."]}, "run_times": {"this_property": ["HSE06 single point with band energies (8 atoms, 192 k-points, bands at 9 k-points, spin-polarised): 35 s on 16 vCPUs (AMD EPYC).", "HSE06 single point (8 atoms, 192 k-points, spin-polarised): 34 s on 16 vCPUs (AMD EPYC).", "Together these used 18 vCPU-minutes."]}}